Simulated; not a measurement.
{"formula": "C2H10Cl2N2O", "space_group": "P2_1/c", "property": "refractive index and optical absorption", "method": {"name": "r²SCAN+rVV10 by independent particles, moved to HSE06's gap, without excitons, local fields, phonons or spin–orbit coupling", "program": "dft", "known_error": "In our tests on three crystals of molecules or rare-gas atoms the refractive index was 6 to 9% too high, partly because their relaxed cells are denser than the measured ones."}, "notes": ["The onsets rest on HSE06's gap, which is too narrow in such crystals, and leave out excitons, which lower a real edge and so take back much of that error, or reverse it. In our two tests, that gap lay 0.3 and 0.4 eV above the measured edge of absorption.", "The remaining notes are on the crystal's structure and ground state.", "In a crystal of molecules, the gap in r²SCAN+rVV10 was typically 35 to 45% narrower than by G₀W₀ in our tests."], "structure": {"cell": {"a": 10.188, "b": 8.414, "c": 7.427, "beta": 103.14}, "sites": [["C", "4e", 0.1961, 0.0381, 0.0726], ["C", "4e", 0.2822, 0.1146, 0.9562], ["H", "4e", 0.1168, 0.1191, 0.0919], ["H", "4e", 0.1243, 0.0199, 0.3937], ["H", "4e", 0.1394, 0.6661, 0.8085], ["H", "4e", 0.1515, 0.5719, 0.5088], ["H", "4e", 0.2202, 0.1213, 0.8156], ["H", "4e", 0.2565, 0.6019, 1.0022], ["H", "4e", 0.3262, 0.0946, 0.3335], ["H", "4e", 0.3476, 0.5945, 0.7483], ["H", "4e", 0.3709, 0.0426, 0.9518], ["H", "4e", 0.4101, 0.2343, 0.6013], ["O", "4e", 0.3207, 0.2277, 0.5177], ["N", "4e", 0.1943, 0.5673, 0.8762], ["N", "4e", 0.2784, 0.5042, 0.7606], ["Cl", "4e", 0.0353, 0.6719, 0.1497], ["Cl", "4e", 0.4235, 0.6889, 0.1922]], "relaxed_in": "r²SCAN+rVV10", "starting_structure": "a measured one from the Crystallography Open Database"}, "values": {"refractive_index_at_long_wavelengths": 1.65, "electronic_permittivity": 2.71, "refractive_index_at_589_nm": 1.66, "refractive_index_at_589_nm_by_polarisation": {"at 26° from c": 1.65, "along b": 1.67, "at 39° from a": 1.68}, "birefringence_at_long_wavelengths": 0.033, "birefringence_at_589_nm": 0.034, "abbe_number": 57, "onset_of_direct_absorption_at_1_per_μm_eV": 7.08, "onset_above_band_gap_eV": 0.13, "onset_of_direct_absorption_at_10_per_μm_eV": 7.51, "direct_absorption_at_589_nm_per_μm": 0, "efficiency_of_an_ideal_solar_cell_0.5_μm_thick_by_direct_absorption_percent": 0.0}, "ground_state": {"method": "r²SCAN+rVV10", "program": "dft", "energy_above_hull_meV_per_atom": 221, "magnetic_order": "none"}, "notes_on_the_results": {"notes": ["Every transition is moved up by 0.96 eV, which makes the least direct gap 6.95 eV, as in HSE06. That is also its band gap.", "The transition across r²SCAN+rVV10's least direct gap, at Γ, is weak: its Kane energy 2|p|²/m is 0.01 eV, as a mean over polarisations. The first transition at that point whose mean Kane energy is 1 eV or more lies 0.53 eV higher.", "Some polarisation reaches 1 per μm at 7.04 eV, and at 7.39 eV all of them do, a spread of 0.35 eV. The first polarisation lies at 8° from c and the last at 30° from a, 81° apart.", "Up to 14 eV, the mean ε₂, smoothed by 0.1 eV, has a peak of 3.5 at 10.9 eV."]}, "run_times": {"this_property": ["HSE06 single point with band energies (68 atoms, 12 k-points, bands at 6 k-points): 71 s on 16 vCPUs (Intel Xeon).", "r²SCAN+rVV10 single point with independent-particle optics (68 atoms, 30 k-points, 261 bands, k·p interpolation between the k-points): 98 s on 16 vCPUs (Intel Xeon).", "r²SCAN+rVV10 single point with independent-particle optics (68 atoms, 30 k-points, 1 k-point for the optics, 115 empty bands): 23 s on 16 vCPUs (AMD EPYC).", "Together these used 51 vCPU-minutes."]}}